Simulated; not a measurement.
{"series": "A molecule breaks one of a surface atom's bonds (the etchant: H₂O; the proton's relay: H₂O; the surface: amorphous SiO₂ with 4.1 OH per nm²; the site: 1; the atom's end groups at first: F; the kind of bond: one to the solid; the earlier steps' gas: HF)", "what_changes": "the number of earlier steps on that atom", "about": "These values are gathered from the members' own records, and the series may have further members that aren't given here. A pair of members is compared in the methods that have both. The methods disagree on it if two put it in opposite orders, each by more than any stated margin, and it's otherwise too close to tell if one is within that margin. Signs are counted likewise. A percentage is null where the mean size is within the margin. Agreement between methods doesn't show that they're right.", "quantities": [{"quantity": "the barrier from the lowest earlier minimum on the surface to the saddle, in eV", "methods_and_checks": ["Plane-wave PAW DFT on slabs in VASP 6.6.1, with no zero-point terms. A learned potential proposed the structures, r²SCAN+rVV10 converged them, and any other method is a single point on those. Where 17 saddles from the same search were set against experiments, mostly for small molecules on silicon and metals, r²SCAN+rVV10's energy from the gas was off by 0.38 eV on average (70% of their mean size), and too low in 16. Against seven measured activation energies of eliminations from silanes, halodisilanes and germanes in the gas, r²SCAN+rVV10 with zero-point terms was off by 0.18 eV on average (8%), and missed our mark on the changes between like reactions (0.28 eV off, or about 100% of their mean size). On those molecules ωB97M-V (7%) and CCSD(T) (5%) met our marks. The highest step of one atom's removal didn't predict the measured activation energies of eight whole etches of Si and SiO₂, and missed our mark. Three of those, all by halogens or their atoms, had a stage for which no path to a stable product was found, and the other five were off by 0.8 eV on average (about 80%). These checks, and any counts of repeated searches, are from calculations in our DFT code, another code. The quickest 26 of 28 steps that were searched afresh in both codes had the same sort of outcome, though in one a search found only a part of the path. Their r²SCAN+rVV10 barriers and other energies differed by a mean 0.018 eV (under 2%), and by at most 0.05 eV but for two reaction energies (0.13 and 0.28 eV), whose searches probably found different products. The other 2 weren't compared. RPBE has no dispersion term, so can put a state that dispersion binds, as it does a large adsorbed molecule, far too high. The methods' agreement is therefore also counted without it. A value “on a cluster” is a hybrid's on the slab, corrected to the named method on a cluster that is cut from it, and so isn't independent of that hybrid's."], "members": [{"member": "0, (*O)₃SiF, bond to *O (a back bond)", "note": "Its own record lists a doubt. It counts from a form of the surface 0.20 eV below the prepared one.", "r²SCAN+rVV10": 0.85, "CCSD(T) on a cluster": 1.1, "HSE06-D3(BJ)": 0.9, "rev-vdW-DF2": 0.77, "RPBE": 0.9, "ωB97M-V on a cluster": 0.95}, {"member": "1, (*O)₂SiF₂, bond to *O (a back bond)", "note": "Its own record lists a doubt.", "r²SCAN+rVV10": 0.9, "CCSD(T) on a cluster": 1.2, "HSE06-D3(BJ)": 1.0, "rev-vdW-DF2": 0.91, "RPBE": 1.15, "ωB97M-V on a cluster": 1.06}, {"member": "2, (*O)SiF₃, bond to *O (a back bond)", "note": "Its own record lists a doubt.", "r²SCAN+rVV10": 0.72, "CCSD(T) on a cluster": 0.8, "HSE06-D3(BJ)": 0.75, "rev-vdW-DF2": 0.68, "RPBE": 0.51, "ωB97M-V on a cluster": 0.77}], "agreement": {"margin": 0.03, "all methods but CCSD(T) on a cluster and RPBE and ωB97M-V on a cluster": {"on_each_member's_sign": {"agree": 3, "disagree": 0}, "on_each_pair's_order": {"agree": 3, "disagree": 0}}, "all methods": {"on_each_member's_sign": {"agree": 3, "disagree": 0}, "on_each_pair's_order": {"agree": 3, "disagree": 0}}, "HSE06-D3(BJ) against r²SCAN+rVV10": {"on_each_member's_sign": {"agree": 3, "disagree": 0}, "on_each_pair's_order": {"agree": 3, "disagree": 0}, "mean_difference": 0.06, "mean_absolute_difference_as_percent_of_the_mean_size": 7.3, "mean_absolute_difference_in_changes_between_members_as_percent_of_their_mean_size": 38.9}, "rev-vdW-DF2 against r²SCAN+rVV10": {"on_each_member's_sign": {"agree": 3, "disagree": 0}, "on_each_pair's_order": {"agree": 3, "disagree": 0}, "mean_difference": -0.0367, "mean_absolute_difference_as_percent_of_the_mean_size": 5.3, "mean_absolute_difference_in_changes_between_members_as_percent_of_their_mean_size": 50.0}, "CCSD(T) on a cluster against r²SCAN+rVV10": {"on_each_member's_sign": {"agree": 3, "disagree": 0}, "on_each_pair's_order": {"agree": 3, "disagree": 0}, "mean_difference": 0.21, "mean_absolute_difference_as_percent_of_the_mean_size": 25.5, "mean_absolute_difference_in_changes_between_members_as_percent_of_their_mean_size": 122.2}, "RPBE against r²SCAN+rVV10": {"on_each_member's_sign": {"agree": 3, "disagree": 0}, "on_each_pair's_order": {"agree": 3, "disagree": 0}, "mean_difference": 0.03, "mean_absolute_difference_as_percent_of_the_mean_size": 20.6, "mean_absolute_difference_in_changes_between_members_as_percent_of_their_mean_size": 255.6}, "ωB97M-V on a cluster against r²SCAN+rVV10": {"on_each_member's_sign": {"agree": 3, "disagree": 0}, "on_each_pair's_order": {"agree": 3, "disagree": 0}, "mean_difference": 0.103, "mean_absolute_difference_as_percent_of_the_mean_size": 12.6, "mean_absolute_difference_in_changes_between_members_as_percent_of_their_mean_size": 61.1}}}, {"quantity": "the largest rise on the whole way from the reactants to the products, any desorption included, in eV", "methods_and_checks": ["Plane-wave PAW DFT on slabs in VASP 6.6.1, with no zero-point terms. A learned potential proposed the structures, r²SCAN+rVV10 converged them, and any other method is a single point on those. Where 17 saddles from the same search were set against experiments, mostly for small molecules on silicon and metals, r²SCAN+rVV10's energy from the gas was off by 0.38 eV on average (70% of their mean size), and too low in 16. Against seven measured activation energies of eliminations from silanes, halodisilanes and germanes in the gas, r²SCAN+rVV10 with zero-point terms was off by 0.18 eV on average (8%), and missed our mark on the changes between like reactions (0.28 eV off, or about 100% of their mean size). On those molecules ωB97M-V (7%) and CCSD(T) (5%) met our marks. The highest step of one atom's removal didn't predict the measured activation energies of eight whole etches of Si and SiO₂, and missed our mark. Three of those, all by halogens or their atoms, had a stage for which no path to a stable product was found, and the other five were off by 0.8 eV on average (about 80%). These checks, and any counts of repeated searches, are from calculations in our DFT code, another code. The quickest 26 of 28 steps that were searched afresh in both codes had the same sort of outcome, though in one a search found only a part of the path. Their r²SCAN+rVV10 barriers and other energies differed by a mean 0.018 eV (under 2%), and by at most 0.05 eV but for two reaction energies (0.13 and 0.28 eV), whose searches probably found different products. The other 2 weren't compared. RPBE has no dispersion term, so can put a state that dispersion binds, as it does a large adsorbed molecule, far too high. The methods' agreement is therefore also counted without it. A value “on a cluster” is a hybrid's on the slab, corrected to the named method on a cluster that is cut from it, and so isn't independent of that hybrid's."], "members": [{"member": "0, (*O)₃SiF, bond to *O (a back bond)", "note": "Its own record lists a doubt. It counts from a form of the surface 0.20 eV below the prepared one.", "r²SCAN+rVV10": 0.85, "CCSD(T) on a cluster": 1.1, "HSE06-D3(BJ)": 0.9, "rev-vdW-DF2": 0.77, "RPBE": 0.9, "ωB97M-V on a cluster": 0.95}, {"member": "1, (*O)₂SiF₂, bond to *O (a back bond)", "note": "Its own record lists a doubt. It includes the relay's own desorption.", "r²SCAN+rVV10": 0.99, "CCSD(T) on a cluster": 1.2, "HSE06-D3(BJ)": 1.0, "rev-vdW-DF2": 0.91, "RPBE": 1.15, "ωB97M-V on a cluster": 1.06}, {"member": "2, (*O)SiF₃, bond to *O (a back bond)", "note": "Its own record lists a doubt. It includes the relay's own desorption.", "r²SCAN+rVV10": 1.49, "CCSD(T) on a cluster": 1.28, "HSE06-D3(BJ)": 1.32, "rev-vdW-DF2": 1.25, "RPBE": 0.51, "ωB97M-V on a cluster": 1.36}], "agreement": {"margin": 0.03, "all methods but CCSD(T) on a cluster and RPBE and ωB97M-V on a cluster": {"on_each_member's_sign": {"agree": 3, "disagree": 0}, "on_each_pair's_order": {"agree": 3, "disagree": 0}}, "all methods": {"on_each_member's_sign": {"agree": 3, "disagree": 0}, "on_each_pair's_order": {"agree": 1, "disagree": 2}}, "HSE06-D3(BJ) against r²SCAN+rVV10": {"on_each_member's_sign": {"agree": 3, "disagree": 0}, "on_each_pair's_order": {"agree": 3, "disagree": 0}, "mean_difference": -0.0367, "mean_absolute_difference_as_percent_of_the_mean_size": 6.9, "mean_absolute_difference_in_changes_between_members_as_percent_of_their_mean_size": 34.4}, "rev-vdW-DF2 against r²SCAN+rVV10": {"on_each_member's_sign": {"agree": 3, "disagree": 0}, "on_each_pair's_order": {"agree": 3, "disagree": 0}, "mean_difference": -0.133, "mean_absolute_difference_as_percent_of_the_mean_size": 12.0, "mean_absolute_difference_in_changes_between_members_as_percent_of_their_mean_size": 25.0}, "CCSD(T) on a cluster against r²SCAN+rVV10": {"on_each_member's_sign": {"agree": 3, "disagree": 0}, "on_each_pair's_order": {"agree": 3, "disagree": 0}, "mean_difference": 0.0833, "mean_absolute_difference_as_percent_of_the_mean_size": 20.1, "mean_absolute_difference_in_changes_between_members_as_percent_of_their_mean_size": 71.9}, "RPBE against r²SCAN+rVV10": {"on_each_member's_sign": {"agree": 3, "disagree": 0}, "on_each_pair's_order": {"agree": 1, "disagree": 2}, "mean_difference": -0.257, "mean_absolute_difference_as_percent_of_the_mean_size": 35.7, "mean_absolute_difference_in_changes_between_members_as_percent_of_their_mean_size": 178.1}, "ωB97M-V on a cluster against r²SCAN+rVV10": {"on_each_member's_sign": {"agree": 3, "disagree": 0}, "on_each_pair's_order": {"agree": 3, "disagree": 0}, "mean_difference": 0.0133, "mean_absolute_difference_as_percent_of_the_mean_size": 9.0, "mean_absolute_difference_in_changes_between_members_as_percent_of_their_mean_size": 35.9}}}, {"quantity": "the saddle's energy from the gas, in eV", "methods_and_checks": ["Plane-wave PAW DFT on slabs in VASP 6.6.1, with no zero-point terms. A learned potential proposed the structures, r²SCAN+rVV10 converged them, and any other method is a single point on those. Where 17 saddles from the same search were set against experiments, mostly for small molecules on silicon and metals, r²SCAN+rVV10's energy from the gas was off by 0.38 eV on average (70% of their mean size), and too low in 16. Against seven measured activation energies of eliminations from silanes, halodisilanes and germanes in the gas, r²SCAN+rVV10 with zero-point terms was off by 0.18 eV on average (8%), and missed our mark on the changes between like reactions (0.28 eV off, or about 100% of their mean size). On those molecules ωB97M-V (7%) and CCSD(T) (5%) met our marks. The highest step of one atom's removal didn't predict the measured activation energies of eight whole etches of Si and SiO₂, and missed our mark. Three of those, all by halogens or their atoms, had a stage for which no path to a stable product was found, and the other five were off by 0.8 eV on average (about 80%). These checks, and any counts of repeated searches, are from calculations in our DFT code, another code. The quickest 26 of 28 steps that were searched afresh in both codes had the same sort of outcome, though in one a search found only a part of the path. Their r²SCAN+rVV10 barriers and other energies differed by a mean 0.018 eV (under 2%), and by at most 0.05 eV but for two reaction energies (0.13 and 0.28 eV), whose searches probably found different products. The other 2 weren't compared. RPBE has no dispersion term, so can put a state that dispersion binds, as it does a large adsorbed molecule, far too high. The methods' agreement is therefore also counted without it. A value “on a cluster” is a hybrid's on the slab, corrected to the named method on a cluster that is cut from it, and so isn't independent of that hybrid's."], "members": [{"member": "0, (*O)₃SiF, bond to *O (a back bond)", "note": "Its own record lists a doubt. It counts from a form of the surface 0.20 eV below the prepared one.", "r²SCAN+rVV10": -0.42, "CCSD(T) on a cluster": -0.01, "HSE06-D3(BJ)": -0.25, "rev-vdW-DF2": -0.4, "RPBE": 0.45, "ωB97M-V on a cluster": -0.18}, {"member": "1, (*O)₂SiF₂, bond to *O (a back bond)", "note": "Its own record lists a doubt.", "r²SCAN+rVV10": -0.61, "CCSD(T) on a cluster": -0.21, "HSE06-D3(BJ)": -0.4, "rev-vdW-DF2": -0.51, "RPBE": 0.62, "ωB97M-V on a cluster": -0.34}, {"member": "2, (*O)SiF₃, bond to *O (a back bond)", "note": "Its own record lists a doubt.", "r²SCAN+rVV10": -0.62, "CCSD(T) on a cluster": -0.29, "HSE06-D3(BJ)": -0.42, "rev-vdW-DF2": -0.48, "RPBE": 0.31, "ωB97M-V on a cluster": -0.44}], "agreement": {"margin": 0.03, "all methods but CCSD(T) on a cluster and RPBE and ωB97M-V on a cluster": {"on_each_member's_sign": {"agree": 3, "disagree": 0}, "on_each_pair's_order": {"agree": 2, "disagree": 0, "too_close_to_tell": 1}}, "all methods": {"on_each_member's_sign": {"agree": 0, "disagree": 3}, "on_each_pair's_order": {"agree": 1, "disagree": 1, "too_close_to_tell": 1}}, "HSE06-D3(BJ) against r²SCAN+rVV10": {"on_each_member's_sign": {"agree": 3, "disagree": 0}, "on_each_pair's_order": {"agree": 2, "disagree": 0, "too_close_to_tell": 1}, "mean_difference": 0.193, "mean_absolute_difference_as_percent_of_the_mean_size": 35.2, "mean_absolute_difference_in_changes_between_members_as_percent_of_their_mean_size": 20.0}, "rev-vdW-DF2 against r²SCAN+rVV10": {"on_each_member's_sign": {"agree": 3, "disagree": 0}, "on_each_pair's_order": {"agree": 2, "disagree": 0, "too_close_to_tell": 1}, "mean_difference": 0.0867, "mean_absolute_difference_as_percent_of_the_mean_size": 15.8, "mean_absolute_difference_in_changes_between_members_as_percent_of_their_mean_size": 60.0}, "CCSD(T) on a cluster against r²SCAN+rVV10": {"on_each_member's_sign": {"agree": 2, "disagree": 0, "too_close_to_tell": 1}, "on_each_pair's_order": {"agree": 2, "disagree": 0, "too_close_to_tell": 1}, "mean_difference": 0.38, "mean_absolute_difference_as_percent_of_the_mean_size": 69.1, "mean_absolute_difference_in_changes_between_members_as_percent_of_their_mean_size": 40.0}, "RPBE against r²SCAN+rVV10": {"on_each_member's_sign": {"agree": 0, "disagree": 3}, "on_each_pair's_order": {"agree": 1, "disagree": 1, "too_close_to_tell": 1}, "mean_difference": 1.01, "mean_absolute_difference_as_percent_of_the_mean_size": 183.6, "mean_absolute_difference_in_changes_between_members_as_percent_of_their_mean_size": 180.0}, "ωB97M-V on a cluster against r²SCAN+rVV10": {"on_each_member's_sign": {"agree": 3, "disagree": 0}, "on_each_pair's_order": {"agree": 2, "disagree": 0, "too_close_to_tell": 1}, "mean_difference": 0.23, "mean_absolute_difference_as_percent_of_the_mean_size": 41.8, "mean_absolute_difference_in_changes_between_members_as_percent_of_their_mean_size": 45.0}}}, {"quantity": "the adsorption energy, in eV", "methods_and_checks": ["Plane-wave PAW DFT on slabs in VASP 6.6.1, with no zero-point terms. A learned potential proposed the structures, r²SCAN+rVV10 converged them, and any other method is a single point on those. Where 17 saddles from the same search were set against experiments, mostly for small molecules on silicon and metals, r²SCAN+rVV10's energy from the gas was off by 0.38 eV on average (70% of their mean size), and too low in 16. Against seven measured activation energies of eliminations from silanes, halodisilanes and germanes in the gas, r²SCAN+rVV10 with zero-point terms was off by 0.18 eV on average (8%), and missed our mark on the changes between like reactions (0.28 eV off, or about 100% of their mean size). On those molecules ωB97M-V (7%) and CCSD(T) (5%) met our marks. The highest step of one atom's removal didn't predict the measured activation energies of eight whole etches of Si and SiO₂, and missed our mark. Three of those, all by halogens or their atoms, had a stage for which no path to a stable product was found, and the other five were off by 0.8 eV on average (about 80%). These checks, and any counts of repeated searches, are from calculations in our DFT code, another code. The quickest 26 of 28 steps that were searched afresh in both codes had the same sort of outcome, though in one a search found only a part of the path. Their r²SCAN+rVV10 barriers and other energies differed by a mean 0.018 eV (under 2%), and by at most 0.05 eV but for two reaction energies (0.13 and 0.28 eV), whose searches probably found different products. The other 2 weren't compared. RPBE has no dispersion term, so can put a state that dispersion binds, as it does a large adsorbed molecule, far too high. The methods' agreement is therefore also counted without it. A value “on a cluster” is a hybrid's on the slab, corrected to the named method on a cluster that is cut from it, and so isn't independent of that hybrid's."], "members": [{"member": "0, (*O)₃SiF, bond to *O (a back bond)", "note": "Its own record lists a doubt. It counts from a form of the surface 0.20 eV below the prepared one.", "r²SCAN+rVV10": -1.27, "CCSD(T) on a cluster": -1.11, "HSE06-D3(BJ)": -1.15, "rev-vdW-DF2": -1.17, "RPBE": -0.44, "ωB97M-V on a cluster": -1.13}, {"member": "1, (*O)₂SiF₂, bond to *O (a back bond)", "note": "Its own record lists a doubt.", "r²SCAN+rVV10": -1.52, "CCSD(T) on a cluster": -1.4, "HSE06-D3(BJ)": -1.41, "rev-vdW-DF2": -1.42, "RPBE": -0.53, "ωB97M-V on a cluster": -1.4}, {"member": "2, (*O)SiF₃, bond to *O (a back bond)", "note": "Its own record lists a doubt.", "r²SCAN+rVV10": -1.34, "CCSD(T) on a cluster": -1.09, "HSE06-D3(BJ)": -1.16, "rev-vdW-DF2": -1.16, "RPBE": -0.19, "ωB97M-V on a cluster": -1.21}], "agreement": {"margin": 0.03, "all methods but CCSD(T) on a cluster and RPBE and ωB97M-V on a cluster": {"on_each_member's_sign": {"agree": 3, "disagree": 0}, "on_each_pair's_order": {"agree": 2, "disagree": 0, "too_close_to_tell": 1}}, "all methods": {"on_each_member's_sign": {"agree": 3, "disagree": 0}, "on_each_pair's_order": {"agree": 2, "disagree": 1}}, "HSE06-D3(BJ) against r²SCAN+rVV10": {"on_each_member's_sign": {"agree": 3, "disagree": 0}, "on_each_pair's_order": {"agree": 2, "disagree": 0, "too_close_to_tell": 1}, "mean_difference": 0.137, "mean_absolute_difference_as_percent_of_the_mean_size": 9.9, "mean_absolute_difference_in_changes_between_members_as_percent_of_their_mean_size": 28.0}, "rev-vdW-DF2 against r²SCAN+rVV10": {"on_each_member's_sign": {"agree": 3, "disagree": 0}, "on_each_pair's_order": {"agree": 2, "disagree": 0, "too_close_to_tell": 1}, "mean_difference": 0.127, "mean_absolute_difference_as_percent_of_the_mean_size": 9.2, "mean_absolute_difference_in_changes_between_members_as_percent_of_their_mean_size": 32.0}, "CCSD(T) on a cluster against r²SCAN+rVV10": {"on_each_member's_sign": {"agree": 3, "disagree": 0}, "on_each_pair's_order": {"agree": 2, "disagree": 0, "too_close_to_tell": 1}, "mean_difference": 0.177, "mean_absolute_difference_as_percent_of_the_mean_size": 12.8, "mean_absolute_difference_in_changes_between_members_as_percent_of_their_mean_size": 52.0}, "RPBE against r²SCAN+rVV10": {"on_each_member's_sign": {"agree": 3, "disagree": 0}, "on_each_pair's_order": {"agree": 2, "disagree": 1}, "mean_difference": 0.99, "mean_absolute_difference_as_percent_of_the_mean_size": 71.9, "mean_absolute_difference_in_changes_between_members_as_percent_of_their_mean_size": 128.0}, "ωB97M-V on a cluster against r²SCAN+rVV10": {"on_each_member's_sign": {"agree": 3, "disagree": 0}, "on_each_pair's_order": {"agree": 3, "disagree": 0}, "mean_difference": 0.13, "mean_absolute_difference_as_percent_of_the_mean_size": 9.4, "mean_absolute_difference_in_changes_between_members_as_percent_of_their_mean_size": 8.0}}}, {"quantity": "the reaction energy, in eV", "methods_and_checks": ["Plane-wave PAW DFT on slabs in VASP 6.6.1, with no zero-point terms. A learned potential proposed the structures, r²SCAN+rVV10 converged them, and any other method is a single point on those. Where 17 saddles from the same search were set against experiments, mostly for small molecules on silicon and metals, r²SCAN+rVV10's energy from the gas was off by 0.38 eV on average (70% of their mean size), and too low in 16. Against seven measured activation energies of eliminations from silanes, halodisilanes and germanes in the gas, r²SCAN+rVV10 with zero-point terms was off by 0.18 eV on average (8%), and missed our mark on the changes between like reactions (0.28 eV off, or about 100% of their mean size). On those molecules ωB97M-V (7%) and CCSD(T) (5%) met our marks. The highest step of one atom's removal didn't predict the measured activation energies of eight whole etches of Si and SiO₂, and missed our mark. Three of those, all by halogens or their atoms, had a stage for which no path to a stable product was found, and the other five were off by 0.8 eV on average (about 80%). These checks, and any counts of repeated searches, are from calculations in our DFT code, another code. The quickest 26 of 28 steps that were searched afresh in both codes had the same sort of outcome, though in one a search found only a part of the path. Their r²SCAN+rVV10 barriers and other energies differed by a mean 0.018 eV (under 2%), and by at most 0.05 eV but for two reaction energies (0.13 and 0.28 eV), whose searches probably found different products. The other 2 weren't compared. RPBE has no dispersion term, so can put a state that dispersion binds, as it does a large adsorbed molecule, far too high. The methods' agreement is therefore also counted without it. A value “on a cluster” is a hybrid's on the slab, corrected to the named method on a cluster that is cut from it, and so isn't independent of that hybrid's."], "members": [{"member": "0, (*O)₃SiF, bond to *O (a back bond)", "note": "Its own record lists a doubt. It counts from a form of the surface 0.20 eV below the prepared one.", "r²SCAN+rVV10": -1.34, "CCSD(T) on a cluster": -1.28, "HSE06-D3(BJ)": -1.34, "rev-vdW-DF2": -1.28, "RPBE": -1.06, "ωB97M-V on a cluster": -1.31}, {"member": "1, (*O)₂SiF₂, bond to *O (a back bond)", "note": "Its own record lists a doubt.", "r²SCAN+rVV10": -0.53, "CCSD(T) on a cluster": -0.42, "HSE06-D3(BJ)": -0.48, "rev-vdW-DF2": -0.53, "RPBE": -0.32, "ωB97M-V on a cluster": -0.45}, {"member": "2, (*O)SiF₃, bond to *O (a back bond)", "note": "Its own record lists a doubt.", "r²SCAN+rVV10": 0.15, "CCSD(T) on a cluster": 0.19, "HSE06-D3(BJ)": 0.16, "rev-vdW-DF2": 0.09, "RPBE": -0.13, "ωB97M-V on a cluster": 0.16}], "agreement": {"margin": 0.03, "all methods but CCSD(T) on a cluster and RPBE and ωB97M-V on a cluster": {"on_each_member's_sign": {"agree": 3, "disagree": 0}, "on_each_pair's_order": {"agree": 3, "disagree": 0}}, "all methods": {"on_each_member's_sign": {"agree": 2, "disagree": 1}, "on_each_pair's_order": {"agree": 3, "disagree": 0}}, "HSE06-D3(BJ) against r²SCAN+rVV10": {"on_each_member's_sign": {"agree": 3, "disagree": 0}, "on_each_pair's_order": {"agree": 3, "disagree": 0}, "mean_difference": 0.02, "mean_absolute_difference_as_percent_of_the_mean_size": 3.0, "mean_absolute_difference_in_changes_between_members_as_percent_of_their_mean_size": 3.4}, "rev-vdW-DF2 against r²SCAN+rVV10": {"on_each_member's_sign": {"agree": 3, "disagree": 0}, "on_each_pair's_order": {"agree": 3, "disagree": 0}, "mean_difference": 0.0, "mean_absolute_difference_as_percent_of_the_mean_size": 5.9, "mean_absolute_difference_in_changes_between_members_as_percent_of_their_mean_size": 8.1}, "CCSD(T) on a cluster against r²SCAN+rVV10": {"on_each_member's_sign": {"agree": 3, "disagree": 0}, "on_each_pair's_order": {"agree": 3, "disagree": 0}, "mean_difference": 0.07, "mean_absolute_difference_as_percent_of_the_mean_size": 10.4, "mean_absolute_difference_in_changes_between_members_as_percent_of_their_mean_size": 4.7}, "RPBE against r²SCAN+rVV10": {"on_each_member's_sign": {"agree": 2, "disagree": 1}, "on_each_pair's_order": {"agree": 3, "disagree": 0}, "mean_difference": 0.07, "mean_absolute_difference_as_percent_of_the_mean_size": 38.1, "mean_absolute_difference_in_changes_between_members_as_percent_of_their_mean_size": 37.6}, "ωB97M-V on a cluster against r²SCAN+rVV10": {"on_each_member's_sign": {"agree": 3, "disagree": 0}, "on_each_pair's_order": {"agree": 3, "disagree": 0}, "mean_difference": 0.04, "mean_absolute_difference_as_percent_of_the_mean_size": 5.9, "mean_absolute_difference_in_changes_between_members_as_percent_of_their_mean_size": 4.7}}}]}